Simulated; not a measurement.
{"formula": "Sc2O3", "space_group": "Ia-3", "property": "the electronic and static permittivities, Born charges and optical vibrations at Γ", "method": {"name": "the dielectric response, starting from the crystal as relaxed in r²SCAN", "program": "our DFT code", "run_in": "r²SCAN", "as_run": ["Our DFT code calculated the response to a field and the vibrations at Γ by perturbation theory in r²SCAN, for the relaxed crystal."], "by_quantity": ["birefringence: r²SCAN, of the electrons alone, at long wavelengths; in size", "refractive index: r²SCAN, of the electrons alone, at long wavelengths"], "in_general": "Perturbation theory gives the electronic permittivity and, except in most magnets, the Born charges. Where it can't take the ground state's functional, another stands in. Harmonic vibrations give the ions' part. Against measurements, r²SCAN's electronic permittivity was typically 5% off (HSE06's 2%), at worst 31% high or 66% low, and the top frequency 3%. Across 120 crystals, r²SCAN's static permittivity was typically 4% off below 20, and 21% above. Our DFT code gives the electrons' response and force constants. A repeat uses VASP. Our own scripts take slopes where runs give only forces or Berry phases, impose symmetry and sum rules, find the modes, and apply Gonze and Lee's formulas."}, "notes": ["Our DFT code calculated the response to a field and the vibrations at Γ by perturbation theory in r²SCAN, for the relaxed crystal."], "structure": {"cell": {"a": 9.836}, "sites": [["Sc", "8a", 0, 0, 0], ["Sc", "24d", 0.2859, 0, 0.25], ["O", "48e", 0.0955, 0.1415, 0.6311]], "relaxed_in": "r²SCAN", "starting_structure": "a measured one from the Crystallography Open Database"}, "values": {"electronic_permittivity": 4.26, "static_permittivity": 15.6, "refractive_index": 2.064, "birefringence": 0, "lowest_optical_vibration_at_Γ_in_cm⁻¹": 165, "highest_vibration_at_Γ_without_the_longitudinal_shift_in_cm⁻¹": 667, "highest_vibration_at_Γ_with_the_longitudinal_shift_in_cm⁻¹": 719}, "notes_on_the_results": {"notes": ["Electronic permittivity ε∞, with the ions held: 4.26. Well below the gap and above the vibrations, the mean gives a refractive index of 2.064.", "Born charges in e, as means over directions: Sc1 +3.86 (principal values +2.90, +4.33 and +4.33), Sc2 +3.71 (principal values +3.33, +3.56 and +4.25), O −2.50 (principal values −3.00, −2.31 and −2.19).", "Static permittivity, with the ions free and the cell held: 15.6. Of the 11.4 that the ions add to the mean, 3.68 comes from the vibration at 354 cm⁻¹ (kinetic energy 80% O and 20% Sc), 3.21 from that at 404 cm⁻¹ (72% O and 28% Sc) and 1.47 from that at 327 cm⁻¹ (69% O and 31% Sc). The lowest vibration that adds 0.1 or more is at 250 cm⁻¹ (93% Sc), and adds 0.33. The polar vibrations' mean frequency, weighted by what each adds and taken over inverse squares, is 354 cm⁻¹.", "Optical vibrations at Γ, without the longitudinal shift, run from 165 to 667 cm⁻¹, and number 117. The lowest one's kinetic energy is 87% Sc and 13% O, and the highest one's 90% O and 10% Sc. With the field that a long polar wave brings, the highest frequency in any direction is 719 cm⁻¹, and that vibration's kinetic energy is 70% O and 30% Sc."]}, "run_times": {"this_calculation": ["Our DFT code, r²SCAN DFPT Γ-point phonons, permittivity and Born charges with their ground state (40 atoms, 3×3×3 k-mesh): 9.7 min on 16 vCPUs (Intel Xeon)."]}}